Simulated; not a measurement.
{"formula": "ErRhIn", "space_group": "P-62m", "property": "optical response and colour of a metal", "method": {"name": "r²SCAN", "program": "our DFT code", "known_error": "In our tests on 21 metals, its reflectance near 633 nm missed the measured one by 4 percentage points in the median, but by 19 to 28 in copper, TiN and AuAl₂, and in an earlier test by 38 in VN."}, "notes": ["The spectrum is that of independent particles, without local fields or spin–orbit coupling. The free electrons' damping isn't calculated, but taken as 0.1 eV. The transitions between bands are smeared by 0.1 eV, and their lifetimes, which would smooth peaks and dips, are left out.", "A reflectance is a flat surface's at normal incidence, and the colour is that of its mirror reflection in daylight. They and ε are means over polarisations. The film is free-standing and has that mean ε, and the sunlight is AM1.5G. The sphere is far smaller than the wavelength, and a value for a range is a mean over photon energy. The dip is the lowest clear local minimum from 390 to 750 nm, and its place is only rough.", "The 4f electrons of Er are held in the core, so every transition from or to them is missing.", "The lowest plasmon is taken as the first energy at which ε₁ rises through zero with an ε₂ under 2, or under 5 if that zero is sharp. The strongest peak of energy loss can lie far higher. Over 8 eV ε₁ often grazes zero, so the plasmon can be many eV wide, and another zero could have counted. Its energy hasn't been tested against measurement.", "The remaining notes are on the crystal's structure and ground state.", "A real form can lie above another if it is made at high pressure or temperature. DFT can also misrank two forms, as r²SCAN puts rutile above anatase, and hcp Co above bcc.", "Er is calculated as trivalent, with its 4f electrons held in the core, so their moment and levels are left out. Its PAW file is pslibrary's, regenerated with an added f projector that was set by agreement with VASP."], "caution": "The crystal's structure or ground state is in some doubt; see the notes after the results.", "values": {"unscreened_plasma_energy_of_free_electrons_eV": 3.43, "least_unscreened_plasma_energy_over_polarisations_eV": 2.94, "polarisation_of_plasmon_and_onset": "along c", "lowest_plasmon_eV": 13.63, "interband_onset_eV": null, "reflectance_percent": {"450 nm": 54, "550 nm": 45, "633 nm": 48, "650 nm": 49}, "permittivity_at_633_nm": {"ε1": -0.91, "ε2": 13}, "dip_in_reflectance": {"wavelength_nm": 560, "reflectance_percent": 45}, "interband_ε2": {"0.5 eV": 101, "0.75 eV": 70, "1 eV": 36, "1.25 eV": 28, "1.5 eV": 18, "2 eV": 13, "3 eV": 13, "5 eV": 6.9}, "plasmonic_quality_−ε1/ε2_at_633_nm": 0.07, "colour_CIELAB": {"L*": 74, "a*": 3, "b*": -6, "C*": 7}, "sunlight_absorbed_by_an_opaque_piece_percent": 40, "daylight_through_a_10_nm_film_percent": 31, "width_of_hyperbolic_range_eV": 0.0, "absorption_of_a_small_sphere_in_water_um2_per_um3": {"400 to 700 nm": 17, "700 to 1350 nm": 6.1}, "mean_interband_ε2_from_800_to_2500_nm": 47}, "structure": {"cell": {"a": 7.447, "c": 3.858}, "sites": [["Er", "3f", 0.4056, 0, 0], ["Rh", "1a", 0, 0, 0], ["Rh", "2d", "1/3", "2/3", 0.5], ["In", "3g", 0.7419, 0, 0.5]], "relaxed_in": "r²SCAN", "starting_structure": "a measured one from the Crystallography Open Database"}, "ground_state": {"method": "r²SCAN", "program": "our DFT code", "energy_above_hull_meV_per_atom": 7, "magnetic_order_without_4f_moments": "none"}, "notes_on_the_results": {"notes": ["The free electrons' plasma energy is 3.43 eV (2.9 across c and 4.2 along c). The plasmon is given for light polarised along c, where the crystal conducts best. That polarisation's ε₁ first rises through zero at 2.15 eV, but with an ε₂ of 15 that is too damped to count as a plasmon. The lowest zero that is sharp, or has little loss, is the plasmon at 13.63 eV.", "Up to 8 eV, the mean ε₂ of the transitions between bands has a local peak of 18 at 2.6 eV. For light polarised along c, the ε₂ of the transitions between bands is already over 1 at 0.3 eV, the lowest energy that is looked at, so no onset is given. A clear window, in which it stays under 1 just above the plasmon, is looked for only where the plasmon lies under 5 eV.", "At 633 nm, depending on the polarisation, it reflects 45% across c and 53% along c, a contrast of 8 points.", "The absorption of a small sphere of it in water has no strong, clear peak between 0.5 and 5 eV, but rises to 73 μm² per μm³ by 5 eV. The sphere's plasmon needs ε₁ near −3.5 and a small ε₂.", "From 2.43 eV to 2.62 eV, ε₁ is negative for one polarisation and positive for another, and that is the widest of several such stretches. But to count as hyperbolic it has to be larger in size than ε₂ in both, and no such range is 0.05 eV wide. Within that stretch it comes nearest at 2.58 eV, where ε is 1.7 + 19i across c and −1.3 + 16i along c.", "The remaining notes are on the crystal's structure and ground state.", "The crystal lies 7 meV per atom above another structure of this formula, one built by analogy with a form of LuRhIn, in space group Pnma."]}, "run_times": {"this_property": ["Our DFT code, r²SCAN single point with independent-particle optics (9 atoms, 396 k-points, 84 empty bands): 18 min on 4 vCPUs (AMD EPYC)."]}}